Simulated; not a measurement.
{"formula": "Sc4AlC2Bi", "space_group": "P-6m2", "property": "plasma frequency and Fermi velocity", "method": {"name": "r²SCAN", "program": "The DFT code and BoltzTraP2 26.3.1", "known_error": "In our tests on 28 metals, its plasma frequencies missed the measured ones by 13% in the median and were mostly too high, most of all in the magnets Fe and FeSn, at 1.7 and 2.6 times the measured."}, "notes": ["BoltzTraP2 interpolated the bands from 1897 irreducible k-points. The sums over the Fermi surface are at 300 K, without spin–orbit coupling. The plasma frequency is Drude's, unscreened. All electrons are taken to have one mean free path λ, which isn't calculated. Correlations that make electrons heavier are left out."], "values": {"plasma_frequency_eV": 4.22, "rms_fermi_velocity_1e5_m_per_s": 5.93, "resistivity_times_mean_free_path_1e-16_ohm_m2": 21.1, "lowest_plasma_frequency_eV": 0.55, "highest_plasma_frequency_eV": 5.15, "resistivity_times_mean_free_path_along_best_axis_1e-16_ohm_m2": 14.3, "resistivity_times_mean_free_path_along_worst_axis_1e-16_ohm_m2": 341}, "structure": {"cell": {"a": 3.382, "c": 14.751}, "sites": [["Sc", "2g", 0, 0, 0.3279], ["Sc", "2h", "1/3", "2/3", 0.1638], ["Al", "1a", 0, 0, 0], ["C", "2i", "2/3", "1/3", 0.2511], ["Bi", "1d", "1/3", "2/3", 0.5]], "relaxed_in": "r²SCAN", "starting_structure": "a calculated one from the Open Quantum Materials Database"}, "ground_state": {"method": "r²SCAN", "program": "dft", "energy_above_hull_meV_per_atom": 78, "magnetic_order": "none"}, "notes_on_the_results": {"notes": ["The plasma frequency is 5.15 eV in the ab plane and 0.55 along c, with a root mean square of 4.22. On their own k-mesh, these sums have 0.35 states per eV and atom at the Fermi level.", "The resistivity times λ is 14.3 × 10⁻¹⁶ Ω m² in the ab plane and 341 along c, with a harmonic mean of 21.1."]}, "run_times": {"this_property": ["r²SCAN single point with band energies, 2 runs (8 atoms, 432 k-points): 13 s (bands at 120 k-points) and 19 s (bands at 72 k-points) on 4 vCPUs.", "r²SCAN single point with band energies, 7 runs (8 atoms, 432 k-points): from 6 s (bands at 300 k-points) to 39 s (bands at 1,897 k-points) on 16 vCPUs, summing to 2.2 min.", "BoltzTraP2, band interpolation and Boltzmann transport, 5 runs (8 atoms, 5 bands): from 6 s (72 irreducible k-points) to 34 s (1,897 irreducible k-points) on 4 vCPUs (AMD EPYC), summing to 67 s.", "Together these used 42 vCPU-minutes."]}}